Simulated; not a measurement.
{"formula": "SeOF2", "space_group": "Pca2_1", "property": "electric field gradients and quadrupole couplings", "method": {"name": "r²SCAN+rVV10", "program": "dft", "known_error": "In our tests on 74 crystals, 83 quadrupole couplings of various elements lay typically 10% from the measured ones, and within 25% four times in five, though small ones can be far off."}, "notes": ["The gradients are for atoms at rest. Vzz is the tensor's principal value of largest size. A coupling is the size of eQVzz/h, for the isotope's tabulated quadrupole moment Q (Stone, IAEA, INDC(NDS)-0833, 2021). A site's number counts its element's sites in the structure's order.", "The remaining notes are on the crystal's structure and ground state.", "In a crystal of molecules, the gap in r²SCAN+rVV10 was typically 35 to 45% narrower than by G₀W₀ in our tests."], "structure": {"cell": {"a": 5.488, "b": 7.387, "c": 6.062}, "sites": [["Se", "4a", 0.0385, 0.1881, 0], ["O", "4a", 0.2529, 0.088, 0.1362], ["F", "4a", 0.1251, 0.7174, 0.7205], ["F", "4a", 0.1737, 0.3956, 0.9456]], "relaxed_in": "r²SCAN+rVV10", "starting_structure": "a measured one from the Crystallography Open Database"}, "values": {"sites": {"Se": {"Vzz_1e21_V_per_m2": -45.3, "asymmetry": 0.26}, "O": {"Vzz_1e21_V_per_m2": 12.6, "asymmetry": 0.11, "Vzz_axis": "towards a neighbouring Se", "isotope": "17O", "quadrupole_coupling_size_MHz": 7.82, "highest_NQR_line_MHz": 2.34}, "F1": {"Vzz_1e21_V_per_m2": 20.9, "asymmetry": 0.03}, "F2": {"Vzz_1e21_V_per_m2": 21.5, "asymmetry": 0.05}}}, "ground_state": {"method": "r²SCAN+rVV10", "program": "dft", "energy_above_hull_meV_per_atom": 0, "magnetic_order": "none"}, "notes_on_the_results": {"notes": ["Among the atoms of O, Vzz lies along 4 different directions.", "By Löwdin's projections, O's p orbital along the axis of Vzz holds 1.42 electrons, and the two across it 1.75 each on average. These counts move charge from anions to cations, so they compare only between sites with like neighbours, and to about 0.03 electron. In our tests such counts followed large changes of a gradient, but not always those of about 10%.", "The remaining notes are on the crystal's structure and ground state.", "Its volume ends 7% smaller than in the measured structure from which it began. The calculation leaves out thermal and zero-point expansion."]}, "run_times": {"this_property": ["r²SCAN+rVV10 single point with electric field gradients (16 atoms, 160 k-points): 33 s on 4 vCPUs (Intel Xeon).", "r²SCAN+rVV10 single point (16 atoms, 160 k-points): 44 s on 4 vCPUs (Intel Xeon).", "Together these used 5.1 vCPU-minutes."]}}